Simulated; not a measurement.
{"formula": "Sr2AlSnS5", "space_group": "Cmc2_1", "property": "relaxed structure and formation energy", "method": {"name": "r²SCAN", "program": "dft", "known_error": "On compounds other than oxides and halides in our tests, it missed measured formation enthalpies by 0.06 eV per atom and volumes by 1.6% on average. Its competing phases and elements may have used any of our builds. Put on one zero, their energies agreed within 0.13 meV per atom in nine of ten, but about one magnetic run in fifty ended in another state."}, "notes": ["A learned potential took the relaxation's first steps, and DFT finished it. No distortion of lower symmetry was looked for, except any that an order of spins or orbitals brings, so the crystal may be unstable against one.", "The values with spin–orbit coupling rest on a further run, with no atom moved. All the others leave it out.", "The hull is built from a list of measured and predicted phases of these elements, in the same method. Most of those were relaxed by a learned potential and then loosely by DFT, which in a few left the potential's cell as it was.", "The states at the Fermi level are averaged over about 0.1 eV.", "A label such as Sr1 counts that element's sites, in the structure's order.", "Our list of phases has no other structure of this formula, so none was compared."], "structure": {"cell": {"a": 3.885, "b": 17.647, "c": 12.522}, "sites": [["Sr", "4a", 0, 0.1105, 0], ["Sr", "4a", 0, 0.1279, 0.3539], ["Al", "4a", 0, 0.4463, 0.2527], ["Sn", "4a", 0, 0.2089, 0.6456], ["S", "4a", 0, 0.0323, 0.6571], ["S", "4a", 0, 0.2846, 0.9997], ["S", "4a", 0, 0.322, 0.3016], ["S", "4a", 0, 0.3502, 0.6737], ["S", "4a", 0, 0.495, 0.9086]], "relaxed_in": "r²SCAN", "before_relaxation": {"source": "a calculated one from the Alexandria database", "space_group": "Cmc2_1", "cell": {"a": 3.91, "b": 17.728, "c": 12.588}, "sites": [["Sr", "4a", 0, 0.1107, 0], ["Sr", "4a", 0, 0.127, 0.3528], ["Al", "4a", 0, 0.4457, 0.2519], ["Sn", "4a", 0, 0.2088, 0.6448], ["S", "4a", 0, 0.0336, 0.6554], ["S", "4a", 0, 0.2845, 0.9979], ["S", "4a", 0, 0.3215, 0.301], ["S", "4a", 0, 0.3515, 0.6731], ["S", "4a", 0, 0.4955, 0.9078]]}}, "values": {"formation_energy_eV_per_atom": -1.563, "energy_above_hull_meV_per_atom": 68, "cohesive_energy_eV_per_atom": 4.36, "band_gap_eV": 0.0, "states_at_fermi_level_per_eV_per_atom": 0.3, "unenhanced_sommerfeld_coefficient_mJ_per_K2_per_mol_of_atoms": 0.71, "density_g_per_cm3": 3.72, "volume_Å3_per_atom": 23.85, "magnetic_order": "none", "formation_energy_with_spin_orbit_eV_per_atom": -1.561, "band_gap_with_spin_orbit_eV": 0.0, "states_at_fermi_level_with_spin_orbit_per_eV_per_atom": 0.3, "dimensions_of_bonding": 3, "is_polar": true, "nearest_neighbours_Å": {"Al–S": 2.21, "Sn–S": 2.52, "Sr–S": 2.99}, "neighbours": {"Sr1": "8 S at 3.00 to 3.37 Å", "Sr2": "8 S (6 at 2.99 to 3.08 and 2 at 3.49 to 3.75 Å) [1 more S at 4.15 Å]", "Al": "4 S (1 at 2.21, 1 at 2.28 and 2 at 2.31 Å) [AlS₄ tetrahedron, angles 102 to 114°]", "Sn": "6 S at 2.52 to 3.12 Å", "S1": "2 Al at 2.31 Å (114° apart), 1 Sn at 3.12 Å and 2 Sr at 3.20 and 3.75 Å", "S2": "2 Sn at 2.67 Å (93° apart) and 3 Sr (1 at 3.07 and 2 at 3.08 Å)", "S3": "1 Al at 2.28 Å, 2 Sn at 2.81 Å and 3 Sr (2 at 3.37 and 1 at 3.49 Å)", "S4": "1 Sn at 2.52 Å and 4 Sr at 3.00 Å", "S5": "1 Al at 2.21 Å and 4 Sr (2 at 2.99 and 2 at 3.04 Å)"}, "shortest_distances_of_other_pairs_Å": {"Al–Sn": 3.62, "Sr–Al": 3.79, "Sr–Sr": 3.88, "Al–Al": 3.88, "Sn–Sn": 3.88, "Sr–Sn": 3.92}, "lowest_mixture_of_other_formulas": [{"formula": "SrAl2S4", "space_group": "Fddd", "share_of_atoms": 0.389, "formation_energy_eV_per_atom": -1.702, "structure_is_from": "the Materials Project"}, {"formula": "Sr2SnS4", "space_group": "Pnma", "share_of_atoms": 0.389, "formation_energy_eV_per_atom": -1.646, "structure_is_by_analogy": true}, {"formula": "SrSnS2", "space_group": "P2_1/c", "share_of_atoms": 0.222, "formation_energy_eV_per_atom": -1.484, "structure_is_by_analogy": true}], "energy_above_that_mixture_meV_per_atom": 68}, "notes_on_the_results": {"notes": ["Through its 8 S, Sr1 shares faces with 3 Sr, edges with 3 Sr, 2 Al and 3 Sn, and corners with 4 Sr, 2 Al and 3 Sn. Through its 8 S, Sr2 shares faces with 3 Sr, edges with 3 Sr, 2 Al and 3 Sn, and corners with 4 Sr, 1 Al and 3 Sn. Through its 4 S, Al shares edges with 4 Sr and 2 Sn, and corners with 3 Sr and 2 Al (Al–S–Al 114°). Through its 6 S, Sn shares edges with 6 Sr, 2 Al and 2 Sn, and corners with 6 Sr.", "The formation energy is relative to fcc Sr (ferromagnetic in r²SCAN, unlike the real metal; the moments lower that metal by about 8 meV per Sr atom), fcc Al, grey Sn and orthorhombic S₈.", "The Sr₂SnS₄ in the mixture lies 16 meV per atom below a measured form, which is in space group Ama2 (COD 1536641).", "No lower state came from starting with parallel or opposed spins. The first, coarse run had moments, which died in the relaxation."]}, "run_times": {"relaxation_and_ground_state": ["The learned potential PET-MAD, first guess at the structure, which DFT may not use (18 atoms): 19 s on 4 vCPUs (AMD EPYC).", "r²SCAN single point, 2 runs (18 atoms): 19 s (80 k-points, light settings) and 36 s (24 k-points, spin-polarised) on 4 vCPUs (AMD EPYC).", "r²SCAN single point, 7 runs: from 13 s (18 atoms, 80 k-points, spin-polarised, light settings) to 59 s (36 atoms, 40 k-points, spin-polarised, light settings) on 16 vCPUs (AMD EPYC), summing to 3.4 min.", "r²SCAN relaxation, 2 runs (18 atoms, 120 k-points, spin-polarised, 8 steps): 62 to 65 s each on 16 vCPUs (AMD EPYC).", "r²SCAN single point with band energies (18 atoms, 120 k-points, bands at 122 k-points): 32 s on 16 vCPUs (AMD EPYC).", "r²SCAN single point with density of states (18 atoms, 81 k-points, 648-point k-mesh for the density of states): 22 s on 16 vCPUs (AMD EPYC).", "r²SCAN+SOC single point with density of states (18 atoms, 81 k-points, 648-point k-mesh for the density of states): 1.9 min on 16 vCPUs (AMD EPYC).", "Together these used 2.3 vCPU-hours."]}}